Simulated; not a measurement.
{"property": "hyperfine couplings of a paramagnetic defect, as ESR and ENDOR would see them", "host": "4H-SiC", "formula": "SiC", "defect": "Mg on a site of Si next to a vacancy of C", "symbol": "Mg_Si–v_C", "charge": 1, "spin_S": "1/2", "lies_on": "the hexagonal site of Si and the quasi-cubic site of C", "method": "Every coupling is calculated by DFT, and not measured, in the plane-wave PAW program VASP 6.6.1 (a patched build), with the tensors as in Szász, Hornos, Marsman and Gali (Phys. Rev. B 88, 075202). Each is under its method's name: the screened hybrid HSE06; DD-PBE0, an unscreened hybrid with a share of 1/ε∞ = 0.151 of exact exchange (with ε∞ from r²SCAN in our DFT code); the meta-GGA r²SCAN; or the GGA PBEsol. With less exact exchange a trapped carrier tends to spread further. The cell has 160 sites, on r²SCAN's lattice from our DFT code, with the Γ point alone, a cutoff of 405 eV and the PAW files C, Mg_pv and Si_GW. The starting structure and the spin came from an earlier search over sites, shapes and spins, in r²SCAN and HSE06 in our DFT code. HSE06 relaxed it at that spin, aiming at forces under 0.05 eV/Å. Each method was then made self-consistent at that one structure and spin, from HSE06's orbitals. To show the one k-point's error, which is probably smaller in the hybrids, PBEsol was also run on a 2×2×2 Monkhorst–Pack mesh. The contact term includes VASP's perturbative term for the core's polarisation at C, which VASP finds with a GGA's potential in every method. It leaves out the frozen core's polarisation at Mg and Si. The calculation is scalar-relativistic, with no spin–orbit coupling, and so has no g shift and no orbital term. It has no vibrations either. Nuclear spins, moments and abundances are from EasySpin's table, after Stone (IAEA INDC(NDS)-0658 and 0650).", "lab_check": "For nuclei other than transition-metal guests' own, the method passed its check against 73 measured couplings of 45 centres: HSE06's median error in a coupling's size was 7%, with 65 within 30%. DD-PBE0's was 7%, r²SCAN's 10% and PBEsol's 19%. HSE06's median error in 16 measured quadrupole couplings' sizes was 8%, and 58 of 71 centres had the point group of their source's model. Signs weren't checked, and many of the measured values were read from abstracts or from others' tables. Another 8 measured centres have no finished calculation.", "known_error": "In tests in HSE06 on a few centres, the largest coupling of the atom with the most spin changed by up to 7% in a cell twice as large (5 centres, in SiC, AlN, Si₃N₄ and HfO₂), by up to 3% with a higher cutoff and finer grids (9 centres), and by under 1% when relaxed further (10). In the first two of those tests, weaker couplings changed by up to 11% and 6%. All of those were at the Γ point. For five more centres in smaller cells of InGaZnO₄, In₂O₃ and ZnO, three of them at a mean-value point, the higher cutoff and finer grids changed none by over 4%. In narrower gaps the spin reaches further, and the errors are larger: for Se⁺ in Si, in PBEsol, 512 sites on a mesh changed the nearest Si's coupling by about 20%, and a weaker one by over a factor of two. Each PAW file was tested on a few small radicals or free ions, against all-electron X2C in PySCF in the same functional, with the coupling's operator by our own code. Each isotope below has VASP's error in a for the worst test with s-like spin, and for the worst with pure p or d spin, whose a comes from polarisation alone, where there was such a test. Those errors are percentages of the all-electron HSE06 value, and a positive one lies on the side away from zero. With p or d spin, much of r²SCAN's and PBEsol's difference from HSE06 in a is this error in the core's treatment, so b and the atoms' spins compare the functionals more fairly. The field gradients weren't tested in that way. Quadrupole couplings of B, Zn, Ga, Ge and In may be somewhat off. Searching 61 defects again, with three times the random moves, found a lower state at 7 of their 183 stable charges (4%).", "definitions": "Couplings are for H = S·A·I, with the state's whole spin S, and include the sign of the isotope's magnetic moment. The isotropic part a is the contact term. The axial part b is half of the dipolar principal value of largest size, so an axial tensor has a + 2b along its axis and a − b across it. At g = 2, 28.0 MHz splits a line by 1 mT. Vzz is the electric field gradient's principal value of largest size, and η is |Vxx − Vyy|/|Vzz|. In the methods other than HSE06, b and Vzz are from the principal values whose axes lie nearest to HSE06's. An atom's spin is the net spin, in electrons, of all the space that is nearer to it than to any other atom, so a vacancy's is shared among its neighbours. The parts by angular momentum are those within its PAW sphere, which misses much of a diffuse orbital and can take in some of a neighbour's. Places are in Å from the defect's middle. They and the axes are in the Cartesian frame of the primitive cell below. A small v is a vacancy.", "structure_in_HSE06": {"in_words": "One Mg lies on a 4-fold site of Si, with 3 C at 2.08 to 2.21 Å. A 4-fold site of C is empty, 1.70 Å from the Mg.", "atoms_as_element_x_y_z_spin": ["Mg -0.69 0.41 0.29 0.06", "Si 0.72 -2.26 0.37 0.00", "Si 2.33 0.51 0.37 0.01", "Si 0.71 -0.40 -2.34 0.00", "C -0.85 2.38 -0.36 0.05", "C -0.84 0.45 2.37 0.06", "C -2.58 -0.52 -0.37 0.54"]}, "spin_on_all_atoms_by_element": {"HSE06": {"C": 0.9, "Mg": 0.06, "Si": 0.04}, "DD-PBE0": {"C": 0.89, "Mg": 0.05, "Si": 0.06}, "r²SCAN": {"C": 0.91, "Mg": 0.05, "Si": 0.04}, "PBEsol": {"C": 0.86, "Mg": 0.05, "Si": 0.09}, "PBEsol on the mesh": {"C": 0.87, "Mg": 0.05, "Si": 0.08}}, "isotopes": {"²⁵Mg": {"I": "5/2", "γ/2π_MHz/T": -2.608, "Q_barn": 0.199, "natural_abundance_percent": 10.0, "tests_on_radicals": {"with s-like spin": {"all_electron_a_in_HSE06_MHz": -177, "VASP's_error_percent": {"HSE06": 0, "r²SCAN": -6, "PBEsol": 0}}, "VASP's_error_in_b_in_HSE06_percent": 1}}, "¹³C": {"I": "1/2", "γ/2π_MHz/T": 10.708, "natural_abundance_percent": 1.07, "tests_on_radicals": {"with s-like spin": {"all_electron_a_in_HSE06_MHz": 288, "VASP's_error_percent": {"HSE06": 1, "r²SCAN": 9, "PBEsol": 5}}, "with pure p spin": {"all_electron_a_in_HSE06_MHz": 83.2, "VASP's_error_percent": {"HSE06": 5, "r²SCAN": 40, "PBEsol": 19}}, "VASP's_error_in_b_in_HSE06_percent": 3}}, "²⁹Si": {"I": "1/2", "γ/2π_MHz/T": -8.465, "natural_abundance_percent": 4.6832, "tests_on_radicals": {"with s-like spin": {"all_electron_a_in_HSE06_MHz": -416, "VASP's_error_percent": {"HSE06": 1, "r²SCAN": -5, "PBEsol": 2}}, "with pure p spin": {"all_electron_a_in_HSE06_MHz": -145, "VASP's_error_percent": {"HSE06": 3, "r²SCAN": -15, "PBEsol": 8}}, "VASP's_error_in_b_in_HSE06_percent": -1}}}, "about_the_shells": "No symmetry was imposed on the runs. The approximate point group has those of the crystal's operations that keep the nearby atoms within 0.07 Å (0.2 Å in a flexible network, if its bonds match), and the main spins and their couplings within 15%, in HSE06 or on a mesh if one was run. Spins and tensors are averaged over it, since the supercell and its k-point often have less symmetry than the defect. Where they split like nuclei by more than that, the group found is too low. A shell is the nuclei of one element that lie about as far from the defect's middle and whose principal values match within about 5% of the largest, by symmetry or by chance. Its values are their mean, and its place, neighbours and axis are those of one of them. Only the defect's own atoms, those with the most spin and the most strongly coupled are given, and none that lies nearly as close to the defect's image in the next cell. The values are for one frozen structure, whose spin can be gathered on fewer atoms than ESR finds. A real centre that hops or tunnels between like distortions shows their average, and one on another of the host's sites may differ.", "approximate_point_group": "C1", "shells": [{"nucleus": "²⁵Mg", "count": 1, "role": "the defect's own", "place_Å": "-0.69 0.41 0.29", "from_the_nearest_atom_with_the_most_spin_Å": 2.21, "neighbours": "3 C at 2.08 to 2.21 Å", "spin_on_each_atom": {"HSE06": 0.055, "DD-PBE0": 0.054, "r²SCAN": 0.053, "PBEsol": 0.05, "PBEsol on the mesh": 0.052}, "spin_in_its_sphere_in_HSE06": {"s": -0.003, "p": 0.017, "d": 0.006}, "isotropic_a_MHz": {"HSE06": 8.92, "DD-PBE0": 8.16, "r²SCAN": 6.26, "PBEsol": 3.42, "PBEsol on the mesh": 4.0}, "axial_b_MHz": {"HSE06": -3.42, "DD-PBE0": -3.25, "r²SCAN": -3.23, "PBEsol": -2.68, "PBEsol on the mesh": -2.85}, "principal_values_in_HSE06_MHz": [12.6, 12.1, 2.08], "axis_of_b_in_HSE06": "0.70 0.57 0.42", "quadrupole_coupling_eQVzz/h_MHz": {"HSE06": -18.7, "DD-PBE0": -18.0, "r²SCAN": -17.8, "PBEsol": -16.1, "PBEsol on the mesh": -16.3}, "η_in_HSE06": 0.41}, {"nucleus": "¹³C", "count": 1, "role": "the one with the most spin in HSE06", "place_Å": "-2.58 -0.52 -0.37", "neighbours": "3 Si at 1.85 to 1.86 Å and 1 Mg at 2.21 Å", "spin_on_each_atom": {"HSE06": 0.539, "DD-PBE0": 0.49, "r²SCAN": 0.493, "PBEsol": 0.358, "PBEsol on the mesh": 0.38}, "spin_in_its_sphere_in_HSE06": {"s": 0.016, "p": 0.284}, "isotropic_a_MHz": {"HSE06": 46.8, "DD-PBE0": 38.8, "r²SCAN": 78.0, "PBEsol": 25.8, "PBEsol on the mesh": 27.8}, "core's_part_of_a_in_HSE06_MHz": -58.0, "axial_b_MHz": {"HSE06": 50.5, "DD-PBE0": 46.3, "r²SCAN": 47.9, "PBEsol": 33.3, "PBEsol on the mesh": 35.5}, "principal_values_in_HSE06_MHz": [148, -3.64, -3.58], "axis_of_b_in_HSE06": "0.78 0.51 0.35"}, {"nucleus": "²⁹Si", "count": 2, "place_Å": "-2.41 -2.21 0.36", "from_the_nearest_atom_with_the_most_spin_Å": 1.85, "neighbours": "4 C at 1.85 to 1.89 Å", "spin_on_each_atom": {"HSE06": 0.006, "DD-PBE0": 0.007, "r²SCAN": 0.004, "PBEsol": 0.01, "PBEsol on the mesh": 0.01}, "spin_in_its_sphere_in_HSE06": {"s": -0.003, "p": -0.005, "d": 0.009}, "isotropic_a_MHz": {"HSE06": 27.3, "DD-PBE0": 23.7, "r²SCAN": 24.2, "PBEsol": 15.0, "PBEsol on the mesh": 14.5}, "axial_b_MHz": {"HSE06": -1.1, "DD-PBE0": -1.11, "r²SCAN": -1.1, "PBEsol": -1.0, "PBEsol on the mesh": -0.96}, "principal_values_in_HSE06_MHz": [29.2, 27.6, 25.1], "axis_of_b_in_HSE06": "0.04 0.97 -0.25"}, {"nucleus": "²⁹Si", "count": 1, "place_Å": "-3.96 0.50 0.35", "from_the_nearest_atom_with_the_most_spin_Å": 1.86, "neighbours": "4 C at 1.86 to 1.89 Å", "spin_on_each_atom": {"HSE06": 0.001, "DD-PBE0": 0.002, "r²SCAN": -0.001, "PBEsol": 0.005, "PBEsol on the mesh": 0.005}, "spin_in_its_sphere_in_HSE06": {"s": -0.003, "p": -0.008, "d": 0.008}, "isotropic_a_MHz": {"HSE06": 26.6, "DD-PBE0": 23.2, "r²SCAN": 24.2, "PBEsol": 15.3, "PBEsol on the mesh": 15.9}, "axial_b_MHz": {"HSE06": -0.35, "DD-PBE0": -0.22, "r²SCAN": -0.37, "PBEsol": 0.04, "PBEsol on the mesh": 0.08}, "principal_values_in_HSE06_MHz": [27.3, 26.6, 25.9]}, {"nucleus": "¹³C", "count": 1, "place_Å": "-3.94 -3.09 -0.29", "from_the_nearest_atom_with_the_most_spin_Å": 2.91, "neighbours": "4 Si at 1.88 to 1.89 Å", "spin_on_each_atom": {"HSE06": 0.054, "DD-PBE0": 0.054, "r²SCAN": 0.055, "PBEsol": 0.051, "PBEsol on the mesh": 0.051}, "spin_in_its_sphere_in_HSE06": {"s": 0.003, "p": 0.032}, "isotropic_a_MHz": {"HSE06": 13.1, "DD-PBE0": 11.3, "r²SCAN": 15.4, "PBEsol": 8.12, "PBEsol on the mesh": 9.46}, "core's_part_of_a_in_HSE06_MHz": -6.4, "axial_b_MHz": {"HSE06": 6.0, "DD-PBE0": 6.03, "r²SCAN": 6.19, "PBEsol": 5.55, "PBEsol on the mesh": 5.49}, "principal_values_in_HSE06_MHz": [25.1, 7.26, 7.03], "axis_of_b_in_HSE06": "0.67 0.72 0.18"}, {"nucleus": "¹³C", "count": 1, "place_Å": "-0.84 0.45 2.37", "from_the_nearest_atom_with_the_most_spin_Å": 3.39, "neighbours": "3 Si at 1.82 to 1.84 Å and 1 Mg at 2.09 Å", "spin_on_each_atom": {"HSE06": 0.062, "DD-PBE0": 0.068, "r²SCAN": 0.069, "PBEsol": 0.071, "PBEsol on the mesh": 0.065}, "spin_in_its_sphere_in_HSE06": {"s": 0.003, "p": 0.035}, "isotropic_a_MHz": {"HSE06": 10.9, "DD-PBE0": 9.6, "r²SCAN": 13.6, "PBEsol": 7.29, "PBEsol on the mesh": 7.15}, "core's_part_of_a_in_HSE06_MHz": -6.98, "axial_b_MHz": {"HSE06": 6.39, "DD-PBE0": 6.91, "r²SCAN": 7.09, "PBEsol": 6.97, "PBEsol on the mesh": 6.37}, "principal_values_in_HSE06_MHz": [23.7, 4.7, 4.41], "axis_of_b_in_HSE06": "0.27 0.27 0.92"}, {"nucleus": "¹³C", "count": 1, "place_Å": "-3.94 -1.30 -2.82", "from_the_nearest_atom_with_the_most_spin_Å": 2.91, "neighbours": "4 Si at 1.88 to 1.89 Å", "spin_on_each_atom": {"HSE06": 0.054, "DD-PBE0": 0.054, "r²SCAN": 0.055, "PBEsol": 0.053, "PBEsol on the mesh": 0.05}, "spin_in_its_sphere_in_HSE06": {"s": 0.003, "p": 0.032}, "isotropic_a_MHz": {"HSE06": 11.8, "DD-PBE0": 9.96, "r²SCAN": 14.1, "PBEsol": 6.83, "PBEsol on the mesh": 7.55}, "core's_part_of_a_in_HSE06_MHz": -6.4, "axial_b_MHz": {"HSE06": 5.97, "DD-PBE0": 6.02, "r²SCAN": 6.19, "PBEsol": 5.65, "PBEsol on the mesh": 5.35}, "principal_values_in_HSE06_MHz": [23.7, 5.93, 5.67], "axis_of_b_in_HSE06": "0.69 0.41 0.60"}, {"nucleus": "¹³C", "count": 1, "place_Å": "-5.49 -0.41 -0.29", "from_the_nearest_atom_with_the_most_spin_Å": 2.91, "neighbours": "4 Si at 1.88 to 1.89 Å", "spin_on_each_atom": {"HSE06": 0.045, "DD-PBE0": 0.046, "r²SCAN": 0.046, "PBEsol": 0.044, "PBEsol on the mesh": 0.046}, "spin_in_its_sphere_in_HSE06": {"s": 0.003, "p": 0.027}, "isotropic_a_MHz": {"HSE06": 12.3, "DD-PBE0": 10.8, "r²SCAN": 14.2, "PBEsol": 8.14, "PBEsol on the mesh": 7.29}, "core's_part_of_a_in_HSE06_MHz": -5.31, "axial_b_MHz": {"HSE06": 5.02, "DD-PBE0": 5.08, "r²SCAN": 5.21, "PBEsol": 4.75, "PBEsol on the mesh": 4.93}, "principal_values_in_HSE06_MHz": [22.3, 7.41, 7.12], "axis_of_b_in_HSE06": "0.95 0.28 0.15"}], "agreement_between_methods": {"about": "Each is against HSE06. The overlap is 1 − Σ|s − s′|/Σ(|s| + |s′|) over all atoms, and is 1 where their spins are the same. The counts and the mean are over the shells above that have a principal value of 5 MHz or more in HSE06, and the mean is of the changes' sizes, in the principal value whose axis lies nearest to that of HSE06's largest.", "DD-PBE0": {"overlap_of_the_atoms'_spins": 0.95, "shells_with_the_same_sign_of_a": "8 of 8", "same_strongest_shell": true, "mean_change_in_the_largest_principal_value_percent": 8}, "r²SCAN": {"overlap_of_the_atoms'_spins": 0.95, "shells_with_the_same_sign_of_a": "8 of 8", "same_strongest_shell": true, "mean_change_in_the_largest_principal_value_percent": 14}, "PBEsol": {"overlap_of_the_atoms'_spins": 0.81, "shells_with_the_same_sign_of_a": "8 of 8", "same_strongest_shell": true, "mean_change_in_the_largest_principal_value_percent": 32}}, "host_crystal": {"space_group": "P6_3mc", "primitive_cell_Å": ["3.0779 0.0000 0.0000", "-1.5390 2.6655 0.0000", "0.0000 0.0000 10.0772"], "supercell_matrix": [[0, 4, 0], [2, -1, -1], [-5, -2, 0]], "nearest_image_Å": 12.3}, "run_times": ["a rough start in PBEsol or PBEsol+U, an HSE06 relaxation, and the couplings in HSE06 and then in the three other methods, and in PBEsol on a mesh, in VASP (159 atoms): 3,339 s on 16 vCPUs (AMD EPYC)."]}